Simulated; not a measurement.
{"formula": "CuMnSe2", "space_group": "P1", "property": "magnetic ground state among collinear orders", "method": {"name": "r²SCAN", "program": "dft", "known_error": "On metals of V to Ni other than oxides and halides in our tests, it told rightly whether a magnet has a net moment or is an antiferromagnet in 82 of 96, made strong magnets' net moments 14% too large on average, and gave moments to 13 of 22 that have no magnetic order. Its competing phases and elements may have used any of our builds. Put on one zero, their energies agreed within 0.13 meV per atom in nine of ten, but about one magnetic run in fifty ended in another state."}, "notes": ["The moments are spins alone, and a site's is that within a sphere whose radius is about 0.4 of its atom's shortest bond.", "A label such as Cu1 counts that element's sites, in the structure's order.", "The polarisation is averaged over about 0.1 eV.", "Moments that are too large can reverse the polarisation's sign, as they do in iron.", "In our tests r²SCAN made most magnetic metals' net moments too large, a few by over half. A weak moment can be several times too large, and even a large one may not be real.", "Without a U, r²SCAN can turn an insulating sulfide or selenide with moments into a metal, as r²SCAN did GaV₄S₈ in our tests, though most such metals had no gap in HSE06 either."], "caution": "Some of these results are doubtful; see the notes after them.", "structure": {"cell": {"a": 3.985, "b": 6.608, "c": 6.914, "alpha": 113.49, "beta": 98.08, "gamma": 97.93}, "sites": [["Cu", "1a", 0, 0, 0], ["Cu", "1a", 0.5076, 0.06, 0.4714], ["Mn", "1a", 0.159, 0.436, 0.808], ["Mn", "1a", 0.6007, 0.6409, 0.3315], ["Se", "1a", 0.0335, 0.9829, 0.6368], ["Se", "1a", 0.489, 0.8542, 0.0905], ["Se", "1a", 0.6074, 0.4567, 0.5925], ["Se", "1a", 1.0006, 0.3986, 0.132]], "relaxed_in": "r²SCAN", "starting_structure": "a calculated one from the Alexandria database"}, "values": {"magnetic_order": "ferromagnetic", "kind_of_order_is_decided_in_this_method": true, "net_moment_μB_per_formula_unit": 4.0, "magnetisation_T": 0.58, "site_moments_μB": {"Cu1": -0.17, "Cu2": -0.09, "Mn1": 4.06, "Mn2": 4.01, "Se1": -0.09, "Se2": -0.1, "Se3": -0.06, "Se4": -0.07}, "spin_polarisation_at_fermi_level_percent": 92, "list_of_orders": [{"order": "parallel spins", "energy_meV_per_magnetic_atom": 0}, {"order": "spins opposed in all of the Mn1–Mn2 pairs at 3.42 Å, all of the Mn1–Mn1 pairs at 3.98 Å and all of the Mn1–Mn2 pairs at 4.47 Å", "energy_meV_per_magnetic_atom": 17.9}, {"order": "spins opposed in none of the Mn1–Mn2 pairs at 3.42 Å, half of the Mn1–Mn1 pairs at 3.98 Å and none of the Mn1–Mn2 pairs at 4.47 Å", "energy_meV_per_magnetic_atom": 30}]}, "ground_state": {"method": "r²SCAN", "program": "dft", "energy_above_hull_meV_per_atom": 64}, "notes_on_the_results": {"notes": ["By their coarse meshes of k-points, the list's energies can be several meV off.", "Another structure of this formula, one built by analogy with a form of CuFeSe₂, in space group P-42m, lies 7 meV per atom below the crystal.", "This is the lowest state found from 17 collinear starts. The list's distances and energies, per Mn, are from rougher runs with fewer k-points, on the structure relaxed from parallel spins. With the two compared states relaxed and with the full k-points, the best other state lies 12.6 meV per Mn higher. The list leaves out further states, from +40 up.", "The minority spin has a gap of 1.21 eV, with the Fermi level within 0.05 eV of its lower edge."]}}